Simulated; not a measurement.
{"formula": "AgMn2GeTe4", "space_group": "I-42m", "property": "Bader charges", "method": {"name": "r²SCAN+rVV10, with Bader's analysis of the density", "program": "our DFT code", "known_error": "In our tests on over 100 crystals, our DFT code's and VASP's mean charges of an element differed by 0.01 e in the median, and by about 0.3 e at most, in perchlorates, where our DFT code's match a calculation with all the electrons."}, "notes": ["A Bader charge is not an oxidation state: in a salt it's usually smaller, and in an alloy it also counts how the atoms share the space.", "Our own script averages the atoms' charges, and gives any maximum of the density on a bond between two like atoms of a non-metal or metalloid to those atoms.", "Electrons between the atoms, as in an electride, count as an atom's unless the density has a maximum there.", "The values leave out spin–orbit coupling.", "The remaining notes are on the crystal's structure and ground state.", "r²SCAN+rVV10 can give a metal moments that are too large, or that the real one lacks, and can choose the wrong order."], "caution": "The crystal's structure or ground state is in some doubt; see the notes after the results.", "values": {"mean_charges_e": {"Ag": 0.15, "Mn": 0.94, "Ge": 0.46, "Te": -0.62}, "mean_basin_volumes_Å3": {"Ag": 25.3, "Mn": 17.3, "Ge": 22.8, "Te": 41.8}}, "structure": {"cell": {"a": 6.35, "c": 12.397}, "sites": [["Ag", "2a", 0, 0, 0], ["Mn", "4d", 0, 0.5, 0.25], ["Ge", "2b", 0, 0, 0.5], ["Te", "8i", 0.2462, 0.2462, 0.3715]], "relaxed_in": "r²SCAN+rVV10", "starting_structure": "a calculated one from the Alexandria database"}, "ground_state": {"method": "r²SCAN+rVV10", "program": "our DFT code", "energy_above_hull_meV_per_atom": 72, "magnetic_order": "ferromagnetic"}, "notes_on_the_results": {"notes": ["The remaining notes are on the crystal's structure and ground state.", "The ground state's bands, in r²SCAN+rVV10, touch or overlap only slightly, and that functional can close a real gap."]}, "run_times": {"this_property": ["Our DFT code, r²SCAN+rVV10 single point with Bader charges (8 atoms, 392 k-points, spin-polarised): 44 s on 16 vCPUs (AMD EPYC)."]}}